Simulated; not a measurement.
{"formula": "Sr2ZnSn2OS6", "space_group": "P-42_1m", "property": "the gap in a hybrid made for molecules, with unscreened exchange at long range", "method": {"name": "a long-range corrected hybrid, starting from the crystal as relaxed in r²SCAN", "program": "dft", "settings": {"hybrid": "CAM-B3LYP"}, "run_in": "CAM-B3LYP", "as_run": ["The DFT code calculated the crystal as relaxed in r²SCAN, with no atom moved, in CAM-B3LYP, which has 19% exact exchange at short range and 65% at long range, with parameters fitted to molecules."], "in_general": "CAM-B3LYP (Yanai et al., 2004) and LC-ωPBE (Vydrov and Scuseria, 2006) lack a crystal's screening. Spin–orbit coupling and zero-point motion are left out. Allowing for those, in our tests CAM-B3LYP's gaps were 1 to 3 eV too wide in semiconductors and main-group oxides, and LC-ωPBE's 4 to 5, reaching 5 and 7 with partly filled d shells. CAM-B3LYP was within about 1 eV in alkali halides and alkaline-earth fluorides. The DFT code gives the levels and the moments. Our own scripts find the band edges, taking levels between the k-mesh's points from a like hybrid of shorter range."}, "notes": ["The DFT code calculated the crystal as relaxed in r²SCAN, with no atom moved, in CAM-B3LYP, which has 19% exact exchange at short range and 65% at long range, with parameters fitted to molecules."], "structure": {"cell": {"a": 9.702, "c": 6.367}, "sites": [["Sr", "4e", 0.1569, 0.6569, 0.4906], ["Zn", "2a", 0, 0, 0], ["Sn", "4e", 0.3669, 0.8669, 0.931], ["O", "2c", 0, 0.5, 0.2094], ["S", "4e", 0.3662, 0.8662, 0.2978], ["S", "8f", 0.0631, 0.1635, 0.2489]], "relaxed_in": "r²SCAN", "starting_structure": "a measured one from the Crystallography Open Database"}, "values": {"band_gap_by_CAM-B3LYP_in_eV": 5.88}, "notes_on_the_results": {"notes": ["Band gap (CAM-B3LYP): 5.88 eV, indirect, from M to Γ. The least direct gap is 5.90 eV, at Γ. r²SCAN's own gap is 2.47 eV, and its least direct gap is 2.51 eV."]}, "run_times": {"this_calculation": ["CAM-B3LYP single point (24 atoms, 16 k-points): 48 s on 32 vCPUs (AMD EPYC)."]}}